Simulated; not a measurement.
{"formula": "Fe2Pd3Ag", "space_group": "P4/mmm", "property": "orbital make-up of the electronic states", "method": {"name": "r²SCAN, with Löwdin's projections of the states", "program": "our DFT code", "known_error": "In our tests on 61 crystals, our DFT code and VASP agreed within 0.05 eV on a centre and 1 point on a share nine times in ten, but another choice of orbitals often changes a share by 10 to 60% of itself, and typically moves a centre by 0.1 eV, or by 0.3 for an early metal's d and 0.7 for a metal's p."}, "notes": ["Our DFT code projects the states on free atoms' orbitals, made orthogonal by Löwdin's method, and our own script averages over energy, so counts and shares are approximate.", "A shell's centre is the mean energy of the middle 80% of its filled states, over all its element's atoms, and its marks are the means around their 10% and 90% points. Its count includes its share of the bonds, so a formally empty shell has one too.", "Energies are from the Fermi level, and states are counted down to −12 eV. A shell may have gaps between its marks, so its centre is a mean and needn't be a level. Weight in a distant band can pull a mark far out, and the centre too.", "Densities of states are of both spins, and are converged to about 5%, except beside narrow peaks and in dips. Those at the Fermi level are averaged over about 0.1 eV, so beside a steep edge they take in its tail.", "The rest of the states lies in shells that aren't named, such as most elements' outer s, or in no orbital, as between the atoms. Most metals' empty p shells aren't projected on, so their neighbours' counts and shares take in part of that weight.", "The remaining notes are on the crystal's structure and ground state.", "r²SCAN puts the magnetic metals Cr, Fe and Co too low in energy beside many of their compounds, so one that has been made can seem unstable, most of all where that element is among its competing phases.", "r²SCAN can give a metal moments that are too large, or that the real one lacks, and can choose the wrong order."], "values": {"filled_shells": {"Fe 3d": {"electrons_per_atom": 6.5, "centre_eV": -3.4, "lower_mark_eV": -5.3, "upper_mark_eV": -0.7}, "Pd 4d": {"electrons_per_atom": 9.4, "centre_eV": -3.12, "lower_mark_eV": -5.2, "upper_mark_eV": -1.4}, "Ag 4d": {"electrons_per_atom": 9.8, "centre_eV": -4.52, "lower_mark_eV": -5.8, "upper_mark_eV": -2.6}}, "states_at_the_fermi_level_per_eV_per_atom": 0.7, "mean_states_per_eV_per_atom_in_ranges_from_the_fermi_level": {"−1.5 to 0 eV": 0.78, "−0.3 to 0 eV": 0.79, "0 to 0.3 eV": 0.59, "0 to 1.5 eV": 0.72}, "shares_at_the_fermi_level_percent": {"Fe 3d": 54, "Pd 4d": 21, "Ag 4d": 2, "the rest": 23}, "states_at_the_fermi_level_per_eV_per_atom_of_its_element": {"Fe 3d": 1.13, "Pd 4d": 0.3, "Ag 4d": 0.078}}, "structure": {"cell": {"a": 2.768, "c": 11.35}, "sites": [["Fe", "2g", 0, 0, 0.1605], ["Pd", "1c", 0.5, 0.5, 0], ["Pd", "2h", 0.5, 0.5, 0.3148], ["Ag", "1b", 0, 0, 0.5]], "relaxed_in": "r²SCAN", "starting_structure": "a calculated one from the Alexandria database"}, "ground_state": {"method": "r²SCAN", "program": "our DFT code", "energy_above_hull_meV_per_atom": 15, "magnetic_order": "ferromagnetic"}, "notes_on_the_results": {"notes": ["Within 1.5 eV of the Fermi level the density of states, per eV and atom and averaged over about 0.1 eV, is highest (1.63) at −1.45 eV. Within 1.5 eV of the Fermi level it is lowest (0.48) at −0.85 eV."]}, "run_times": {"this_property": ["Our DFT code, r²SCAN single point with density of states (6 atoms, 507 k-points, 3,456-point k-mesh for the density of states, spin-polarised): 29 s on 16 vCPUs (AMD EPYC)."]}}